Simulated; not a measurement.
{"formula": "CoTeSe2", "space_group": "C2/m", "property": "optical response and colour of a metal", "method": {"name": "r²SCAN", "program": "dft", "known_error": "In our tests on 21 metals, its reflectance near 633 nm missed the measured one by 4 percentage points in the median, but by 19 to 28 in copper, TiN and AuAl₂, and in an earlier test by 38 in VN."}, "notes": ["The spectrum is that of independent particles, without local fields or spin–orbit coupling. The free electrons' damping isn't calculated, but taken as 0.1 eV. The transitions between bands are smeared by 0.1 eV, and their lifetimes, which would smooth peaks and dips, are left out.", "A reflectance is a flat surface's at normal incidence, and the colour is that of its mirror reflection in daylight. They and ε are means over polarisations. The film is free-standing and has that mean ε, and the sunlight is AM1.5G. The sphere is far smaller than the wavelength, and a value for a range is a mean over photon energy. The dip is the lowest clear local minimum from 390 to 750 nm, and its place is only rough.", "The lowest plasmon is taken as the first energy at which ε₁ rises through zero with an ε₂ under 2, or under 5 if that zero is sharp. The strongest peak of energy loss can lie far higher. Over 8 eV ε₁ often grazes zero, so the plasmon can be many eV wide, and another zero could have counted. Its energy hasn't been tested against measurement."], "structure": {"cell": {"a": 6.164, "b": 3.584, "c": 8.247, "beta": 105.13}, "sites": [["Co", "2a", 0, 0, 0], ["Te", "2d", 0, 0.5, 0.5], ["Se", "4i", 0.3863, 0, 0.1505]], "relaxed_in": "r²SCAN", "starting_structure": "a calculated one from the Alexandria database"}, "values": {"unscreened_plasma_energy_of_free_electrons_eV": 3.99, "least_unscreened_plasma_energy_over_polarisations_eV": 2.33, "polarisation_of_plasmon_and_onset": "in the direction in which the crystal conducts best", "lowest_plasmon_eV": 20.11, "interband_onset_eV": null, "reflectance_percent": {"450 nm": 48, "550 nm": 54, "633 nm": 50, "650 nm": 49}, "permittivity_at_633_nm": {"ε1": 4.0, "ε2": 18}, "dip_in_reflectance": {"wavelength_nm": 650, "reflectance_percent": 49}, "interband_ε2": {"0.5 eV": 7.1, "0.75 eV": 18, "1 eV": 30, "1.25 eV": 28, "1.5 eV": 26, "2 eV": 19, "3 eV": 12, "5 eV": 5.6}, "colour_CIELAB": {"L*": 78, "a*": -5, "b*": 4, "C*": 6}, "sunlight_absorbed_by_an_opaque_piece_percent": 44, "daylight_through_a_10_nm_film_percent": 23, "width_of_hyperbolic_range_eV": 0.24, "absorption_of_a_small_sphere_in_water_um2_per_um3": {"400 to 700 nm": 19, "700 to 1350 nm": 6.0}, "mean_interband_ε2_from_800_to_2500_nm": 23}, "ground_state": {"method": "r²SCAN", "program": "dft", "energy_above_hull_meV_per_atom": 100, "magnetic_order": "none"}, "notes_on_the_results": {"notes": ["The free electrons' plasma energy is 3.99 eV (4.7 along a, 4.5 along b and 2.3 perpendicular to the ab plane). The plasmon is given for light polarised in the direction in which the crystal conducts best. That polarisation's ε₁ first rises through zero at 1.94 eV, but with an ε₂ of 14 that is too damped to count as a plasmon. The lowest zero that is sharp, or has little loss, is the plasmon at 20.11 eV.", "Up to 8 eV, the mean ε₂ of the transitions between bands has a local peak of 32 at 1.1 eV. For light polarised in the direction in which the crystal conducts best, the ε₂ of the transitions between bands is already over 1 at 0.3 eV, the lowest energy that is looked at, so no onset is given. A clear window, in which it stays under 1 just above the plasmon, is looked for only where the plasmon lies under 5 eV.", "At 633 nm, depending on the polarisation, the reflectance runs from 46 to 54%, a contrast of 8 points.", "Between 0.5 and 5 eV, a small sphere of it in water absorbs with its most prominent peak at 4.56 eV, where its cross-section for each volume is 77 μm² per μm³ and ε is −1.0 + 4.5i for the polarisation that absorbs most. The sphere's plasmon needs ε₁ near −3.5 and a small ε₂.", "From 0.43 eV to 0.67 eV the crystal is hyperbolic: ε₁ is negative for one polarisation and positive for another, and in both larger in size than ε₂. The loss matters least at 0.57 eV, where ε is −38 + 18i along a and 34 + 16i perpendicular to the ab plane. Its lower end is set by the positive ε₁, and just beyond it ε is 17 + 18i perpendicular to the ab plane. Its upper end is set by the negative ε₁, and just beyond it ε is −16 + 17i along a."]}, "run_times": {"this_property": ["r²SCAN single point with independent-particle optics (4 atoms, 640 k-points, 160-point k-mesh for the optics, 64 bands, k·p interpolation between the k-points): 91 s on 4 vCPUs (Intel Xeon)."]}}